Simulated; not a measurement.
{"formula": "Ca11Au4Sn9", "space_group": "Cmmm", "property": "plasma frequency and Fermi velocity", "method": {"name": "r²SCAN", "program": "The DFT code and BoltzTraP2 26.3.1", "known_error": "In our tests on 28 metals, its plasma frequencies missed the measured ones by 13% in the median and were mostly too high, most of all in the magnets Fe and FeSn, at 1.7 and 2.6 times the measured."}, "notes": ["BoltzTraP2 interpolated the bands from 2853 irreducible k-points. The sums over the Fermi surface are at 300 K, without spin–orbit coupling. The plasma frequency is Drude's, unscreened. All electrons are taken to have one mean free path λ, which isn't calculated. Correlations that make electrons heavier are left out."], "structure": {"cell": {"a": 14.692, "b": 22.043, "c": 3.904}, "sites": [["Ca", "2a", 0, 0, 0], ["Ca", "4g", 0.3091, 0, 0], ["Ca", "4i", 0, 0.1596, 0], ["Ca", "4i", 0, 0.3716, 0], ["Ca", "8p", 0.2386, 0.1724, 0], ["Au", "8q", 0.1525, 0.3981, 0.5], ["Sn", "2c", 0.5, 0, 0.5], ["Sn", "8q", 0.1036, 0.2634, 0.5], ["Sn", "8q", 0.1473, 0.0694, 0.5]], "relaxed_in": "r²SCAN", "starting_structure": "a calculated one from the Alexandria database"}, "values": {"plasma_frequency_eV": 3.74, "rms_fermi_velocity_1e5_m_per_s": 6.32, "resistivity_times_mean_free_path_1e-16_ohm_m2": 24.0, "lowest_plasma_frequency_eV": 1.74, "highest_plasma_frequency_eV": 5.92, "resistivity_times_mean_free_path_along_best_axis_1e-16_ohm_m2": 10.5, "resistivity_times_mean_free_path_along_worst_axis_1e-16_ohm_m2": 74.0}, "ground_state": {"method": "r²SCAN", "program": "dft", "energy_above_hull_meV_per_atom": 52, "magnetic_order": "none"}, "notes_on_the_results": {"notes": ["The plasma frequency is 5.92 eV along c, 1.98 along a and 1.74 along b, with a root mean square of 3.74. On their own k-mesh, these sums have 0.35 states per eV and atom at the Fermi level.", "The resistivity times λ is 10.5 × 10⁻¹⁶ Ω m² along c, 60.3 along a and 74.0 along b, with a harmonic mean of 24.0."]}, "run_times": {"this_property": ["r²SCAN single point with band energies, 15 runs (24 atoms, 90 k-points): from 29 s (bands at 72 k-points) to 3.4 min (bands at 713 k-points) on 16 vCPUs, summing to 21 min.", "BoltzTraP2, band interpolation and Boltzmann transport, 6 runs (24 atoms, 14 bands): from 4 s (33 irreducible k-points) to 53 s (2,853 irreducible k-points) on 4 vCPUs (AMD EPYC), summing to 81 s.", "Together these used 5.8 vCPU-hours."]}}